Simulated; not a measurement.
{"formula": "ZnAs", "space_group": "Pbca", "property": "point defect", "of": {"defect": "Sn on As's site"}, "method": {"name": "r²SCAN supercell at one k-point, searched from several starting structures in PBEsol, corrected for its size, and set against HSE06's band edges", "program": "VASP 6.6.1, with our DFT code for the band edges and the permittivity, and pydefect 0.10.1 for the correction", "known_error": "Twenty-four acceptors' levels were 0.26 eV from measured ones on average, and mostly too deep; formation energies were 0.5 eV off for Schottky and Frenkel pairs, nearly all in halides, and a like calculation of neutral oxygen vacancies was 0.8 eV off."}, "notes": ["Charges from +3 to −1 were calculated, in a supercell of 64 atoms whose images lie 11.4 Å apart. There, at one mean-value k-point, away from Γ, VASP relaxed 16 defect structures with PBEsol, and then, with r²SCAN, the best at each charge that the defect held. A relaxation stops, often at its first step in the second functional, once it is predicted to gain under 4 meV more in the first or 8 meV in the second, and that gain is counted. One that runs out of steps may have up to 50 meV left. The size correction (after Kumagai and Oba) uses a static permittivity of 21 to 25 by axis.", "Only the nearest neighbours are listed, so longer bonds may be left out."], "caution": "Some of these results are doubtful; see the notes after them.", "values": {"host_band_gap_eV": 0.9, "stable_charges": [0, -1], "transition_levels": [{"charges": "0/-1", "above_valence_band_eV": 0.01, "below_conduction_band_eV": 0.9, "kind": "shallow acceptor"}], "formation_energy_with_fermi_level_at_valence_band_top_eV": {"0": 1.54, "-1": 1.55}, "formation_energy_with_fermi_level_in_mid_gap_eV": 1.1, "growth_for_these_energies": {"favours_the_defect": "most", "chemical_potentials_from_elements_at_0_K_eV": {"Sn": -0.37, "As": -0.23}, "in_equilibrium_with": ["the phases into which the crystal would decompose, in its place", "solid Zn₃As₂ from the Materials Project", "solid ZnAs₂ from the Materials Project", "solid ZnSnAs₂ from the Materials Project"]}}, "structure": {"cell": {"a": 5.676, "b": 7.24, "c": 7.563}, "sites": [["Zn", "8c", 0.0361, 0.1149, 0.1333], ["As", "8c", 0.1367, 0.5738, 0.8991]], "relaxed_in": "r²SCAN", "starting_structure": "a measured one from the Crystallography Open Database"}, "ground_state": {"method": "r²SCAN", "program": "our DFT code", "energy_above_hull_meV_per_atom": 23, "magnetic_order": "none"}, "notes_on_the_results": {"notes": ["Aligned by the mean electrostatic potential, HSE06's valence-band top lies 0.16 eV below r²SCAN's, and its conduction-band bottom 0.13 eV above r²SCAN's, whose gap is 0.61 eV with the supercell's settings. Unless it is said below, a deep level stays put while those edges move, so its depth changes by that edge's shift.", "The level (0/−1) is shallow: no deeper state of its hole was found by a search that began in PBEsol, and a hydrogen-like model with a calculated band mass of 0.32 free-electron masses binds it by under 0.01 eV.", "At a charge of −1, it has 4 Zn at 2.57 to 2.69 Å and 1 As at 2.63 Å, where As had 1 As at 2.43 Å and 4 Zn at 2.47 to 2.66 Å.", "These energies put the crystal 23 meV per atom above its competing phases of other formulas, which is within the functional's error, so it is taken as level with them, which narrows the chemical potentials' range or fixes them.", "With the Fermi level at the valence-band top, the formation energy is 3.27 eV at a charge of +3, 2.55 eV at +2 and 1.99 eV at +1. By these runs those charges are never stable, and in a larger cell the defect may not keep them.", "The remaining notes are on the crystal's structure and ground state.", "At its size, the gap in r²SCAN is typically 20 to 40% too narrow, by our tests, and can be under half the real one."]}, "run_times": {"this_property": ["Our DFT code, r²SCAN single point (16 atoms, 36 k-points): 6 s on 4 vCPUs (Intel Xeon 6975P-C).", "Our DFT code, HSE06 single point with band energies (16 atoms, 54 k-points, bands at 7 k-points): 4.7 min on 16 vCPUs (AMD EPYC).", "Our DFT code, r²SCAN single point with band energies (16 atoms, 64 k-points, bands at 4 k-points): 10 s on 4 vCPUs (Intel Xeon 6975P-C).", "Our DFT code, r²SCAN DFPT Γ-point phonons, permittivity and Born charges with their ground state (16 atoms, 72 k-points, 336-point k-mesh for the density and further k-points of its own for the field's response): 9 s on one H100 GPU.", "pydefect, finite-size charge corrections, 18 runs: 2 to 3 s each on 4 vCPUs (AMD EPYC), summing to 44 s.", "Its runs, timed or not, include those on the perfect crystal, and any on an element, but not those behind its hull of competing phases."]}}